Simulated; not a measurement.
{"material": "amorphous Bi₅₇Ta₂₁Hf₁₃Zn₉ oxide", "family": "optical oxide films and glasses", "design": {"base": "Bi", "second": "Ta", "second_percent": 21, "third": "Zn", "third_percent": 9, "fourth": "Hf", "fourth_percent": 13}, "nominal_atomic_percent": {"Bi": 20.88, "Hf": 4.76, "O": 63.37, "Ta": 7.69, "Zn": 3.3}, "method": "One cell of this glass, which learned potentials quenched from the melt and DFT then relaxed. One cell's values scatter about the glass's. Springs kept the hot anions from pairing. So fast a quench leaves more disorder than a real glass has, and the composition may really crystallise or unmix. VASP then calculated the cells in r²SCAN+rVV10 at one k-point, without spin. A cell counts as relaxed if no force is over 0.15 eV/Å. A learned potential proposes how the ions follow a strain or a field, and directions in which it slides are pinned. That can leave one cell's modulus a fifth too high. The moduli are Voigt's averages, an upper bound. Neighbours are counted within 1.32 times the cation's usual distance to its three nearest anions, and their means are over the cations. The mean bond length averages each kind of bond's median. The formation energy is from the elements' crystals and molecules, whose runs had their own cutoff and k-meshes, with no correction. The electrons' responses are plain r²SCAN's. ε∞ and the Born charges are from our DFT code, by perturbation theory on a 3×3×3 mesh, and the ions' part of κ from its r²SCAN+rVV10 forces at one k-point. For the charges and the ions' part, our DFT code first relaxed each cell's atoms and volume again, in r²SCAN+rVV10. ε∞, the other values and any relaxed structure shown are of the cells as VASP had relaxed them. The spectrum is VASP's, of independent electrons on a 2×2×2 mesh, with the empty bands raised by HSE06's shift. Tauc's line is fitted where α is 30,000 to 200,000 per cm, and no gap is given where it ends well below the cells' lowest transitions. The index is at 633 nm, from our DFT code's ε∞, with that spectrum's dispersion.", "check_against_measurements": {"summary": "Against measurements on dense films and bulk glasses of oxides and oxynitrides, this method's mean error, and its root-mean-square error in a change, were: density 1% low and 5% (45 cases); Young's modulus 18% low and 21% (29 cases); index 1% high and 3% (34 cases); dielectric constant κ 3% low and 37% (76 cases); Tauc gap 13% low and 23% (31 cases, and 1 with no value). Over amorphous materials of all sorts, they were 1% high and 2% for 50 bond lengths, and 1% high and 13% for 53 coordination numbers. No formation energy or thermal conductivity was compared. Those cases had ε∞, the Born charges and the forces from VASP, so the index and κ with our DFT code's haven't been compared with measurements.", "properties": {"density": {"bar": "met", "least_change_taken_as_resolved": "12%"}, "Young's modulus": {"bar": "missed, with an error in a change of 21% (23% among films), against a bar of 11% and 64% for predicting no change", "least_change_taken_as_resolved": "26%"}, "refractive index": {"bar": "missed, with an error in a change of 4.1% among films, against a bar of 3.5% and 19% for predicting no change", "least_change_taken_as_resolved": "7%"}, "dielectric constant κ": {"bar": "missed, with an error in a change of 37% (45% among films), against a bar of 15% and 90% for predicting no change", "least_change_taken_as_resolved": "57%"}, "Tauc gap": {"bar": "missed, with an error in a change of 23%, against a bar of 9% and 39% for predicting no change", "least_change_taken_as_resolved": "26%"}, "mean bond length": {"bar": "missed, with an error in a change of 2.7% among films, against a bar of 2% and 22% for predicting no change", "least_change_taken_as_resolved": "4%"}, "mean coordination number": {"bar": "missed, with an error in a change of 13% (15% among films), against a bar of 10% and 69% for predicting no change", "least_change_taken_as_resolved": "17%"}}}, "atoms_in_the_cell": {"Bi": 21, "Hf": 5, "O": 63, "Ta": 7, "Zn": 4}, "density_g_per_cm3": 8.674, "youngs_modulus_gpa": 67.027, "mean_coordination": 5.459, "mean_bond_length_angstrom": 2.186, "formation_energy_ev_per_atom": -2.125, "static_dielectric_constant": 25.714, "refractive_index": 2.338, "tauc_gap_ev": 3.462, "bulk_modulus_gpa": 52.279, "shear_modulus_gpa": 26.054, "electronic_dielectric_constant": 5.141, "hse06_gap_between_levels_at_gamma_ev": 3.441, "failures": [], "structure_from_the_learned_potential": {"cubic_cell_side_angstrom": 11.56, "positions_angstrom": {"Bi": [[1.851, 9.151, 6.97], [2.929, 1.028, 6.645], [2.548, 10.781, 0.928], [0.121, 7.381, 11.531], [0.212, 4.893, 7.978], [7.755, 3.069, 3.435], [5.416, 8.173, 1.097], [7.673, 10.226, 10.398], [3.936, 5.283, 7.554], [3.249, 7.635, 4.341], [8.484, 5.929, 1.325], [7.16, 10.946, 6.676], [9.383, 7.284, 8.962], [10.797, 6.467, 4.274], [1.246, 1.919, 10.371], [4.785, 10.945, 3.618], [9.601, 1.339, 7.973], [11.122, 2.49, 4.648], [4.939, 1.476, 0.224], [6.538, 4.635, 10.394], [6.312, 7.774, 7.448]], "Hf": [[2.603, 1.976, 3.003], [4.707, 4.436, 2.402], [6.514, 6.427, 4.211], [11.101, 3.687, 1.365], [10.021, 9.329, 5.98]], "O": [[10.546, 9.237, 8.016], [3.647, 3.39, 6.831], [10.024, 8.714, 10.406], [4.708, 11.328, 1.415], [10.975, 6.174, 9.816], [4.617, 6.359, 3.259], [0.1, 11.399, 2.653], [10.723, 0.31, 9.329], [8.2, 3.059, 5.596], [0.109, 10.752, 11.418], [6.507, 4.36, 7.989], [3.169, 11.48, 10.427], [0.284, 9.966, 5.519], [4.623, 2.398, 2.305], [3.593, 8.907, 8.49], [0.062, 4.505, 5.253], [1.498, 1.489, 4.77], [2.704, 11.419, 3.115], [0.916, 3.902, 11.387], [8.853, 11.447, 2.525], [7.054, 1.991, 0.7], [8.14, 5.193, 3.342], [8.575, 2.462, 9.688], [10.742, 5.645, 1.611], [2.955, 10.506, 5.774], [9.398, 4.714, 7.849], [9.446, 8.845, 4.102], [8.891, 0.078, 11.408], [7.274, 7.67, 2.888], [7.051, 9.568, 1.135], [1.139, 8.703, 10.091], [2.866, 6.052, 5.882], [9.061, 3.889, 0.56], [1.319, 6.679, 3.725], [7.681, 6.396, 10.326], [10.705, 7.339, 6.161], [6.122, 9.642, 8.445], [7.935, 8.913, 6.688], [2.327, 1.383, 1.018], [9.877, 9.356, 1.525], [7.631, 6.104, 5.944], [0.796, 3.035, 2.831], [5.463, 7.679, 5.492], [3.179, 3.857, 3.784], [2.138, 6.581, 11.223], [0.261, 2.929, 8.596], [4.188, 1.393, 4.926], [5.912, 4.353, 4.308], [9.845, 3.114, 3.038], [5.878, 11.359, 10.435], [7.033, 10.287, 4.089], [8.032, 0.0, 8.556], [4.477, 0.144, 7.923], [4.355, 9.052, 10.997], [3.38, 4.536, 0.988], [2.229, 5.347, 8.834], [6.31, 4.948, 1.218], [3.063, 3.01, 10.076], [9.26, 11.262, 6.207], [10.557, 1.765, 0.646], [1.282, 10.663, 8.301], [4.558, 5.428, 10.187], [4.175, 9.018, 2.606]], "Ta": [[8.727, 2.035, 11.454], [4.446, 10.516, 9.346], [8.217, 9.634, 2.817], [11.439, 10.088, 9.508], [2.81, 4.775, 10.779], [7.923, 4.482, 6.821], [10.416, 11.145, 1.34]], "Zn": [[4.577, 3.261, 5.17], [1.864, 4.927, 4.603], [1.17, 11.063, 4.283], [2.958, 7.977, 10.114]]}}, "structure_relaxed_by_dft": {"cubic_cell_side_angstrom": 11.438, "positions_angstrom": {"Bi": [[1.899, 8.952, 6.958], [2.645, 1.114, 6.705], [2.826, 10.328, 0.982], [0.251, 7.407, 0.239], [0.141, 4.723, 7.294], [7.591, 3.26, 3.377], [5.423, 7.998, 1.172], [7.681, 10.09, 10.286], [3.728, 5.263, 7.277], [2.876, 7.45, 4.144], [8.312, 5.896, 1.043], [7.275, 10.859, 6.662], [9.553, 7.302, 8.768], [10.253, 6.322, 4.11], [1.539, 1.62, 10.519], [4.513, 10.662, 4.019], [9.757, 1.376, 7.819], [10.828, 2.179, 4.369], [4.944, 1.455, 0.347], [6.03, 4.549, 10.252], [6.171, 7.702, 7.517]], "Hf": [[2.591, 1.862, 3.034], [4.605, 4.425, 2.406], [6.37, 6.423, 4.32], [11.013, 3.758, 1.302], [9.954, 9.081, 5.91]], "O": [[10.797, 8.935, 7.873], [3.585, 3.254, 6.75], [9.929, 8.966, 10.205], [4.717, 11.19, 1.584], [10.929, 6.331, 9.976], [4.525, 6.314, 3.272], [11.33, 0.272, 2.851], [10.893, 0.45, 9.285], [8.047, 3.01, 5.681], [0.217, 10.764, 11.422], [6.35, 4.208, 8.103], [3.126, 11.418, 10.323], [0.38, 9.38, 5.22], [4.605, 2.392, 2.367], [3.731, 8.767, 8.398], [11.221, 4.341, 5.087], [1.412, 1.419, 4.781], [2.58, 11.159, 3.09], [1.054, 3.923, 11.301], [8.679, 11.425, 2.521], [7.072, 2.111, 0.696], [8.208, 5.398, 3.736], [8.498, 2.422, 9.438], [10.685, 5.736, 1.461], [2.887, 10.399, 5.717], [9.351, 4.682, 7.832], [9.239, 8.562, 4.069], [8.867, 0.136, 11.312], [6.967, 7.722, 2.947], [6.99, 9.493, 1.186], [1.336, 8.774, 10.056], [2.319, 5.876, 5.749], [9.091, 3.987, 0.314], [1.358, 6.447, 3.152], [7.349, 6.19, 10.499], [10.238, 6.994, 6.161], [6.13, 9.671, 8.361], [7.922, 8.784, 6.717], [2.39, 1.392, 1.045], [9.83, 9.364, 1.622], [7.337, 6.013, 6.161], [0.804, 3.035, 2.798], [5.317, 7.672, 5.573], [3.109, 3.811, 3.71], [2.178, 6.529, 11.25], [0.278, 2.655, 7.555], [4.012, 1.3, 4.799], [5.797, 4.359, 4.375], [9.696, 3.329, 2.858], [5.871, 11.342, 10.287], [6.961, 10.283, 4.179], [8.32, 11.213, 8.518], [4.378, 0.211, 7.804], [4.338, 9.068, 10.973], [3.934, 4.596, 0.581], [2.105, 5.158, 8.669], [6.554, 4.722, 1.755], [3.209, 2.966, 9.994], [9.407, 11.045, 6.058], [10.502, 1.846, 0.6], [1.322, 10.616, 8.084], [4.365, 5.752, 9.71], [3.917, 8.824, 2.449]], "Ta": [[8.685, 2.105, 11.228], [4.465, 10.482, 9.217], [8.06, 9.597, 2.846], [0.016, 10.04, 9.511], [2.656, 4.732, 10.523], [7.785, 4.373, 6.925], [10.282, 11.168, 1.379]], "Zn": [[4.534, 3.129, 5.106], [1.514, 4.752, 4.175], [1.061, 10.847, 4.269], [3.128, 7.793, 10.039]]}}, "run_times": ["r²SCAN response to a field in our DFT code, 8 runs (96 to 104 atoms): 37 to 59 s each on one H100.", "r²SCAN+rVV10 relaxation in our DFT code, 4 runs (96 to 104 atoms): 86 to 168 s each on 8 vCPUs (AMD EPYC, Intel Xeon).", "r²SCAN+rVV10 force constants in our DFT code, along moves proposed by the learned potential PET-MAD-S 1.6, 4 runs (96 to 104 atoms): 199 to 1,190 s each on 8 vCPUs (AMD EPYC, Intel Xeon)."]}